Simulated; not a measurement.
{"formula": "Ba2SiO4", "space_group": "Pnma", "property": "point defect", "of": {"defect": "F on O's site", "site": ["O", "4c", 0.1941, 0.25, 0.4291]}, "method": {"name": "r²SCAN supercell at one k-point, searched from several starting structures in PBEsol, corrected for its size, and set against HSE06's band edges, with the energies of the states that are stable or nearly so from a larger supercell of 112 atoms", "program": "VASP 6.6.1, with our DFT code for the band edges and the permittivity, and pydefect 0.10.1 for the correction", "known_error": "Twenty donors' levels were 0.15 eV from measured ones on average, but the seven deeper than 0.1 eV were 0.4 off and the worst 1.4; formation energies were 0.5 eV off for Schottky and Frenkel pairs, nearly all in halides, and a like calculation of neutral oxygen vacancies was 0.8 eV off; those tests had no larger supercell."}, "notes": ["Only the nearest neighbours are listed, so longer bonds may be left out. An element's sites are numbered in the order in which the structure lists them. HSE06 often makes so wide a gap too narrow, by a few tenths of an eV or, in the widest, by over 2 eV, so levels may lie further from one edge or both than is given, and one just inside the true gap may be missed. The edges' error also passes into the formation energies of charged states, and of those with a shallow or localised carrier.", "The remaining notes are on the crystal's structure and ground state.", "The gap in r²SCAN is typically 20 to 30% too narrow, by our tests."], "structure": {"cell": {"a": 7.521, "b": 5.802, "c": 10.257}, "sites": [["Ba", "4c", 0.0086, 0.25, 0.1943], ["Ba", "4c", 0.3389, 0.25, 0.9155], ["Si", "4c", 0.272, 0.25, 0.5794], ["O", "4c", 0.1941, 0.25, 0.4291], ["O", "4c", 0.4885, 0.25, 0.584], ["O", "8d", 0.1929, 0.0189, 0.6498]], "relaxed_in": "r²SCAN", "starting_structure": "a calculated one from the Materials Project"}, "values": {"host_band_gap_eV": 6.42, "stable_charges": [1, -1], "transition_levels": [{"charges": "+1/-1", "above_valence_band_eV": 4.86, "below_conduction_band_eV": 1.57}], "formation_energy_with_fermi_level_at_valence_band_top_eV": {"+1": -2.81, "0": 2.26, "-1": 6.91}, "formation_energy_with_fermi_level_in_mid_gap_eV": 0.4, "growth_for_these_energies": {"favours_the_defect": "most", "chemical_potentials_from_elements_at_0_K_eV": {"F": -5.35, "O": -4.79}, "in_equilibrium_with": ["elemental Si", "solid BaF₂ from the Materials Project"]}, "capture_of_a_carrier": {"charge_before": -1, "captures": "hole", "zero_phonon_line_eV": 4.64, "relaxation_energy_eV": 1.31, "mean_phonon_energy_meV": 70, "huang_rhys_factor": 18.6, "classical_barrier_to_nonradiative_capture_eV": 2.12, "emission_peak_if_radiative_eV": 3.33, "emission_width_at_300_K_eV": 0.76}}, "ground_state": {"method": "r²SCAN", "program": "our DFT code", "energy_above_hull_meV_per_atom": 0, "magnetic_order": "none"}, "notes_on_the_results": {"notes": ["Charges from +1 to −1 were calculated, in a supercell of 56 atoms whose images lie 9.5 Å apart. There, at one mean-value k-point, away from Γ, VASP relaxed 42 defect structures with PBEsol, and then, with r²SCAN, the best at each charge that the defect held. A relaxation stops, often at its first step in the second functional, once it is predicted to gain under 4 meV more in the first or 8 meV in the second, and that gain is counted. One that runs out of steps may have up to 50 meV left. The size correction (after Kumagai and Oba) uses a static permittivity of 12.5 to 18.2 by axis. Each of three sites of O had its own search through the charges. The numbers here are for the site O1, on which the defect costs least in r²SCAN, to within 0.05 eV, at a charge of −1.", "Aligned by the mean electrostatic potential, HSE06's valence-band top lies 0.78 eV below r²SCAN's, and its conduction-band bottom 0.29 eV above r²SCAN's, whose gap is 5.35 eV with the supercell's settings. Unless it is said below, a deep level stays put while those edges move, so its depth changes by that edge's shift.", "With r²SCAN, VASP also relaxed the states that are stable or nearly so in a larger supercell, of 112 atoms whose images lie 12.7 Å apart, and corrected them likewise. That changed their energies by −0.01 eV at +1, 0.00 eV at 0 and +0.01 eV at −1. The results include those changes, while the structures, the relaxation that follows a capture and any other state's energy are the first cell's. Counting from the valence-band top, the first cell alone gave (+1/−1) at 4.85 eV.", "The level (+1/−1) takes more than one electron at once (negative U), and there the charge 0 lies 0.21 eV higher.", "At a charge of +1, it has 1 Si at 1.74 Å, where O had 1 Si at 1.65 Å. At a charge of −1, it has 5 Ba at 2.47 to 2.90 Å, 2 O at 2.71 Å and 1 Si at 2.94 Å, where O had 1 Si at 1.65 Å, 2 O at 2.63 Å and 3 Ba at 2.68 to 2.92 Å, and lies 0.5 Å off the site, and one Si atom has moved 0.8 Å away from the defect's site.", "At a charge of −1 the defect can capture a hole from the valence-band top, which frees 4.64 eV. The atoms then move, by 3.5 amu^½ Å in mass-weighted distance, and give 1.31 eV to phonons, so the emission peaks at 3.33 eV. Of that relaxation, 0.41 eV is the correction for the cell's size, mostly for the ions' polarisation beyond it. The motion and its forces are only those within the cell. By the forces that set off that motion, the phonons' mean energy is 70 meV, and so the Huang–Rhys factor is 19. That makes the band 0.72 eV wide at half its height in the cold, and 0.76 eV at 300 K. The two states' parabolas cross 2.1 eV up, which is the classical barrier to capture without light. Any error in HSE06's gap passes into these energies. This capture is at the level (0/−1), 4.64 eV above the valence-band top and 1.78 eV below the conduction-band bottom. That isn't among the levels above, since the state at a charge of 0 misses being stable by 0.21 eV where it comes nearest. In that state, with one unpaired electron and 91% of the atoms' spin on one Si, one Ba and three O, it has 5 Ba at 2.55 to 2.99 Å, 1 Si at 2.60 Å and 4 O at 2.70 to 3.11 Å, where O had 1 Si at 1.65 Å, 3 O at 2.63 to 2.73 Å and 4 Ba at 2.68 to 3.11 Å, and lies 0.3 Å off the site. Stiff modes rule the phonons' mean energy, so the Huang–Rhys factor is a lower bound. The hole is taken from its band's edge, though by this method it first traps itself in this crystal, by 0.72 eV, which would lower the zero-phonon line by as much. In our tests in GaN, this method's emission peaks were 0.15 to 0.9 eV too low.", "The levels on the other sites are only for information, and are from r²SCAN's energies in the first supercell, counted from HSE06's valence-band top. On O2 it costs 0.15 eV less in mid-gap, and has (+1/0) at 5.08 eV; (0/−1) at 5.12 eV; (−1/−2) at 6.27 eV. On O3 it costs 0.08 eV less in mid-gap, and has (+1/−1) at 5.06 eV.", "F₂ and O₂ are taken as no richer than at 1000 K and 1 bar, and all else is at 0 K. With the Fermi level less than 2.81 eV above the valence-band top its energy is below zero, so it would form until it had pushed the Fermi level back."]}, "run_times": {"this_property": ["Our DFT code, r²SCAN single point (28 atoms, 24 k-points): 45 s on 4 vCPUs (AMD EPYC 7571).", "Our DFT code, HSE06 single point with band energies (28 atoms, 18 k-points, bands at 7 k-points): 2.0 min on 16 vCPUs (AMD EPYC 9R45).", "Our DFT code, r²SCAN single point with band energies (28 atoms, 54 k-points, bands at 4 k-points): 20 s on 4 vCPUs (Intel Xeon 6975P-C).", "Our DFT code, r²SCAN DFPT Γ-point phonons, permittivity and Born charges with their ground state (28 atoms, 24 k-points, further k-points of its own for the field's response): 4.1 min on 4 vCPUs (Intel Xeon 6975P-C).", "pydefect, finite-size charge corrections, 49 runs: 2 to 6 s each on 4 vCPUs, summing to 2.1 min.", "Its runs, timed or not, include those on the perfect crystal, and any on an element, but not those behind its hull of competing phases."]}}